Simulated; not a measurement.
{"formula": "Hf4MoIn3", "space_group": "P4/mmm", "property": "relaxed structure and formation energy", "method": {"name": "r²SCAN", "program": "dft", "known_error": "On alloys and other crystals with few anions or none in our tests, it missed measured formation enthalpies by 0.05 eV per atom and volumes by 1.5% on average. Its competing phases and elements may have used any of our builds. Put on one zero, their energies agreed within 0.13 meV per atom in nine of ten, but about one magnetic run in fifty ended in another state."}, "notes": ["A learned potential took the relaxation's first steps, and DFT finished it. No distortion of lower symmetry was looked for, except any that an order of spins or orbitals brings, so the crystal may be unstable against one.", "The values with spin–orbit coupling rest on a further run, with no atom moved. All the others leave it out.", "The hull is built from a list of measured and predicted phases of these elements, in the same method. Most of those were relaxed by a learned potential and then loosely by DFT, which in a few left the potential's cell as it was.", "In our tests the cohesive energies of 22 transition metals missed by 0.4 eV per atom on average, and a compound carries its elements' errors in proportion.", "The states at the Fermi level are averaged over about 0.1 eV.", "A label such as Hf1 counts that element's sites, in the structure's order.", "The formation energy is relative to hcp Hf, bcc Mo and tetragonal In.", "Our list of phases has no other structure of this formula, so none was compared."], "values": {"formation_energy_eV_per_atom": -0.207, "energy_above_hull_meV_per_atom": 58, "cohesive_energy_eV_per_atom": 4.99, "band_gap_eV": 0.0, "states_at_fermi_level_per_eV_per_atom": 0.69, "unenhanced_sommerfeld_coefficient_mJ_per_K2_per_mol_of_atoms": 1.62, "density_g_per_cm3": 11.48, "volume_Å3_per_atom": 20.87, "magnetic_order": "none", "formation_energy_with_spin_orbit_eV_per_atom": -0.211, "band_gap_with_spin_orbit_eV": 0.0, "states_at_fermi_level_with_spin_orbit_per_eV_per_atom": 0.68, "dimensions_of_bonding": 3, "is_polar": false, "nearest_neighbours_Å": {"Hf–Mo": 2.81, "Hf–In": 3.06}, "neighbours": {"Hf1": "4 Mo at 2.81 Å, 5 Hf (1 at 3.03 and 4 at 3.34 Å) and 4 In at 3.09 Å", "Hf2": "8 In (4 at 3.06 and 4 at 3.11 Å) and 4 Hf at 3.34 Å [cuboctahedron]", "Mo": "8 Hf at 2.81 Å and 4 Mo at 3.34 Å", "In1": "8 Hf at 3.11 Å and 4 In at 3.34 Å [cuboctahedron]", "In2": "8 Hf (4 at 3.06 and 4 at 3.09 Å) and 4 In at 3.34 Å"}, "shortest_distances_of_other_pairs_Å": {"Mo–In": 3.5}, "lowest_mixture_of_other_formulas": [{"formula": "HfIn", "space_group": "P4/mmm", "share_of_atoms": 0.5, "formation_energy_eV_per_atom": -0.257, "structure_is_by_analogy": true}, {"formula": "Hf2MoIn", "space_group": "P4/mmm", "share_of_atoms": 0.5, "formation_energy_eV_per_atom": -0.273, "structure_is_from": "OQMD"}], "energy_above_that_mixture_meV_per_atom": 58}, "structure": {"cell": {"a": 3.341, "c": 14.958}, "sites": [["Hf", "2g", 0, 0, 0.1013], ["Hf", "2g", 0, 0, 0.3643], ["Mo", "1c", 0.5, 0.5, 0], ["In", "1d", 0.5, 0.5, 0.5], ["In", "2h", 0.5, 0.5, 0.2341]], "relaxed_in": "r²SCAN", "before_relaxation": {"source": "a calculated one from the Alexandria database", "space_group": "P4/mmm", "cell": {"a": 3.337, "c": 15.206}, "sites": [["Hf", "2g", 0, 0, 0.1004], ["Hf", "2g", 0, 0, 0.3647], ["Mo", "1c", 0.5, 0.5, 0], ["In", "1d", 0.5, 0.5, 0.5], ["In", "2h", 0.5, 0.5, 0.2346]]}}, "notes_on_the_results": {"notes": ["No lower state came from starting with parallel or opposed spins."]}, "run_times": {"relaxation_and_ground_state": ["The learned potential PET-MAD, first guess at the structure, which DFT may not use (8 atoms): 17 s on 4 vCPUs (AMD EPYC).", "r²SCAN single point, 10 runs: from 12 s (8 atoms, 256 k-points, light settings) to 57 s (16 atoms, 128 k-points, spin-polarised, light settings) on 4 vCPUs (Intel Xeon), summing to 5.7 min.", "r²SCAN single point (16 atoms, 128 k-points, spin-polarised, light settings): 19 s on 16 vCPUs (Intel Xeon).", "r²SCAN relaxation (8 atoms, 256 k-points, 5 steps): 20 s on 4 vCPUs (Intel Xeon).", "r²SCAN single point with band energies (8 atoms, 288 k-points, bands at 141 k-points): 33 s on 4 vCPUs (Intel Xeon).", "r²SCAN single point with density of states (8 atoms, 144 k-points, 1,152-point k-mesh for the density of states): 33 s on 4 vCPUs (Intel Xeon).", "r²SCAN+SOC single point with density of states (8 atoms, 144 k-points, 1,152-point k-mesh for the density of states): 38 s on 16 vCPUs (Intel Xeon).", "Together these used 45 vCPU-minutes."]}}